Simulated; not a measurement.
{"formula": "Sc2Te", "space_group": "C2/m", "property": "a calculation that gave no result", "of": {"calculation": "the spins' linear response", "settings": {"transition": "Curie", "functional": "r2SCAN"}}, "method": {"name": "the spins' linear response, for the crystal as relaxed in r²SCAN+rVV10", "program": "dft"}, "caution": "The crystal's structure or ground state is in some doubt; see the notes after the results.", "structure": {"cell": {"a": 15.238, "b": 3.928, "c": 10.543, "beta": 93.2}, "sites": [["Sc", "4i", 0.0802, 0, 0.4182], ["Sc", "4i", 0.2007, 0, 0.1303], ["Sc", "4i", 0.2536, 0, 0.6138], ["Sc", "4i", 0.4049, 0, 0.3409], ["Te", "4i", 0.159, 0, 0.8604], ["Te", "4i", 0.4247, 0, 0.7952]], "relaxed_in": "r²SCAN+rVV10", "starting_structure": "a calculated one from the Alexandria database"}, "ground_state": {"method": "r²SCAN+rVV10", "program": "dft", "energy_above_hull_meV_per_atom": 74, "magnetic_order": "ferromagnetic", "kind_of_order_is_decided_in_this_method": false}, "notes_on_the_results": {"notes": ["The calculation in r²SCAN gave no ordering temperature. The response couldn't be completed, as happens where a moment dies on the finer mesh or the state is unstable, so there are no values.", "The remaining notes are on the crystal's structure and ground state.", "The crystal lies 74 meV per atom above another structure of this formula, one from the Materials Project in space group Pnma.", "The magnetic order is undecided, since the lowest states are too close to rank with confidence. DFT often gives a metal weak moments that the real one lacks, so this one's may not be real."]}, "run_times": {"this_calculation": ["r²SCAN single point (12 atoms, 60 k-points, spin-polarised, light settings): 14 s on 4 vCPUs (AMD EPYC).", "r²SCAN single point with exchange couplings, stopped by an error (12 atoms, 375 k-points, spin-polarised): 11 min on 16 vCPUs (AMD EPYC).", "Together these used 2.9 vCPU-hours."]}}